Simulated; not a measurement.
{"formula": "AcH3F6", "space_group": "R3m", "property": "spin–orbit splittings at the band edges", "method": {"name": "r²SCAN with spin–orbit coupling", "program": "dft", "known_error": "In our tests on 11 semiconductors with no atom heavier than tellurium, r²SCAN's split-off energies were typically 5% under the measured ones (in Carrier and Wei, arXiv:cond-mat/0403409), while its gaps are usually too narrow, and its spin splittings have had only one test against measurement (Sakano et al., arXiv:1205.3005)."}, "notes": ["The bands, and so the gap, were made self-consistent with spin–orbit coupling, with no atom moved.", "The remaining notes are on the crystal's structure and ground state.", "The gap of a halide in r²SCAN is typically 25 to 35% too narrow, by our tests."], "caution": "The crystal's structure or ground state is in some doubt; see the notes after the results.", "structure": {"cell": {"a": 10.907, "c": 4.05}, "sites": [["Ac", "3a", 0, 0, 0], ["H", "9b", 0.1494, 0.8506, 0.5749], ["F", "9b", 0.0841, 0.9159, 0.4975], ["F", "9b", 0.2006, 0.7994, 0.6634]], "relaxed_in": "r²SCAN", "starting_structure": "a calculated one from the Alexandria database"}, "values": {"r²SCAN_gap_without_the_coupling_eV": 8.1, "r²SCAN_gap_with_the_coupling_eV": 8.11, "valence_top_at": "Γ", "conduction_bottom_at": "Γ", "valence_spin_splitting_meV": 0, "valence_spin_splitting_coefficient_α_eV_Å": "under 0.05", "conduction_spin_splitting_meV": 0, "conduction_spin_splitting_coefficient_α_eV_Å": "under 0.05"}, "ground_state": {"method": "r²SCAN", "program": "dft", "energy_above_hull_meV_per_atom": 68, "magnetic_order": "none"}, "notes_on_the_results": {"notes": ["Without the coupling, neither edge is a threefold level that lies clear of the other bands, so no split-off energy is given.", "Spins at the valence edge: the band's two branches lie within 1 meV of each other. Near Γ they have no splitting that is linear in k, or one with a coefficient under 0.05 eV Å.", "Spins at the conduction edge: the band's two branches lie within 1 meV of each other. Near Γ they have no splitting that is linear in k, or one with a coefficient under 0.05 eV Å.", "The remaining notes are on the crystal's structure and ground state.", "The crystal lies 68 meV per atom above another structure of this formula, one from our own calculations in space group Pm-3."]}, "run_times": {"this_property": ["r²SCAN+SOC single point with band energies (10 atoms, 112 k-points, with a search for the band edges over many further k-points): 29 s on 16 vCPUs (AMD EPYC)."]}}